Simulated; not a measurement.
{"formula": "Mg3V2O8", "space_group": "R-3m", "property": "point defect", "of": {"defect": "Al on Mg's site"}, "method": {"name": "r²SCAN supercell at one k-point, searched from several starting structures in PBEsol, corrected for its size, and set against HSE06's band edges", "program": "VASP 6.6.1, with our DFT code for the band edges and the permittivity, our DFT code for the search for higher spins, and pydefect 0.10.1 for the correction"}, "notes": ["Charges from +1 to −1 were calculated, in a supercell of 78 atoms whose images lie 9.8 Å apart. There, at one mean-value k-point, away from Γ, VASP relaxed ten defect structures with PBEsol, and then, with r²SCAN, the best at each charge that the defect held. A relaxation stops, often at its first step in the second functional, once it is predicted to gain under 4 meV more in the first or 8 meV in the second, and that gain is counted. One that runs out of steps may have up to 50 meV left. The size correction (after Kumagai and Oba) uses a static permittivity of 8.4 to 9.3 by axis.", "The remaining notes are on the crystal's structure and ground state.", "In our tests on thirteen oxides of pentavalent V, the gap in r²SCAN was from 13% narrower than the measured one to 30% wider, and more often wider."], "caution": "Some of these results are doubtful; see the notes after them.", "values": {"host_band_gap_eV": 4.98, "stable_charges": [1, 0], "further_charges_may_be_stable": true, "transition_levels": [{"charges": "+1/0", "above_valence_band_eV": 4.0, "below_conduction_band_eV": 0.98}], "formation_energy_with_fermi_level_at_valence_band_top_eV": {"+1": -2.37, "0": 1.63}, "formation_energy_with_fermi_level_in_mid_gap_eV": 0.12, "growth_for_these_energies": {"favours_the_defect": "most", "chemical_potentials_from_elements_at_0_K_eV": {"Al": -4.67, "Mg": -3.59}, "in_equilibrium_with": ["solid Mg₂V₂O₇ from the Materials Project", "solid MgAl₂O₄ from the Materials Project", "solid MgVO₃ from the Materials Project"]}, "unpaired_electrons": {"+1": 0, "0": 1}, "capture_of_a_carrier": {"charge_before": 0, "captures": "hole", "zero_phonon_line_eV": 4.0, "relaxation_energy_eV": 0.33, "mean_phonon_energy_meV": null, "huang_rhys_factor": null, "classical_barrier_to_nonradiative_capture_eV": null, "emission_peak_if_radiative_eV": 3.66, "emission_width_at_300_K_eV": null}}, "structure": {"cell": {"a": 5.992, "c": 13.728}, "sites": [["Mg", "9d", 0.5, 0, 0.5], ["V", "6c", 0, 0, 0.3759], ["O", "6c", 0, 0, 0.2445], ["O", "18h", 0.154, 0.846, 0.5824]], "relaxed_in": "r²SCAN", "starting_structure": "a calculated one from the Materials Project"}, "ground_state": {"method": "r²SCAN", "program": "our DFT code", "energy_above_hull_meV_per_atom": 19, "magnetic_order": "none"}, "notes_on_the_results": {"notes": ["Aligned by the mean electrostatic potential, HSE06's valence-band top lies 0.74 eV below r²SCAN's, and its conduction-band bottom 0.54 eV above r²SCAN's, whose gap is 3.69 eV with the supercell's settings. Unless it is said below, a deep level stays put while those edges move, so its depth changes by that edge's shift.", "At a charge of +1, it has 6 O at 1.90 to 1.97 Å, where Mg had 6 O at 2.03 to 2.13 Å. At a charge of 0, with one unpaired electron and 60% of the atoms' spin on four V, it has 6 O at 1.91 to 1.96 Å, where Mg had 6 O at 2.03 to 2.13 Å. At a charge of −1, with two unpaired electrons and 73% of the atoms' spin on two V, it has 6 O at 1.88 to 2.01 Å, where Mg had 6 O at 2.03 to 2.13 Å.", "Where a closed shell's last filled and first empty orbitals lay close in energy and were at least partly localised, our DFT code relaxed it in r²SCAN both without spin and as a triplet. For the charge of −1, where they lay 0.02 eV apart, the triplet was then relaxed in VASP too, and there it lies 1.35 eV lower than the closed shell once the spread carriers have moved with the band edges (0.26 eV lower before), and so takes its place. No state with opposed spins and no net moment was sought.", "At a charge of 0 the defect can capture a hole from the valence-band top, which frees 4.00 eV. The atoms then move, by 0.3 amu^½ Å in mass-weighted distance, and give 0.33 eV to phonons, so the emission peaks at 3.66 eV. Of that relaxation, 0.28 eV is the correction for the cell's size, mostly for the ions' polarisation beyond it. The motion and its forces are only those within the cell. They relax too little within the cell for the phonons' energy to be told from noise, so the band's width isn't given. As it came, that energy is 93 meV, for a Huang–Rhys factor of 3.6, which is only for information. The two states' parabolas cross 10.1 eV up, which is the classical barrier to capture without light. Any error in HSE06's gap passes into these energies. With so little relaxation the barrier can't be told from noise either. The hole is taken from its band's edge, though by this method it first traps itself in this crystal, by 0.52 eV, which would lower the zero-phonon line by as much. In our tests in GaN, this method's emission peaks were 0.15 to 0.9 eV too low.", "At a charge of −1 the extra electrons spread widely from each of the search's usual starting structures that settled in PBEsol, whose conduction band lies too low. A DX centre isn't ruled out.", "At a charge of −1, but for the move of the conduction-band bottom to HSE06's, electrons are bound hardly more deeply than in the perfect crystal, if at all, and may lie on the host. So that charge isn't counted. Whether a charge more negative than 0 is stable isn't known, since that turns on an energy that this method can't give.", "These numbers aren't settled, and are only for information. With the Fermi level at the valence-band top, the formation energy came out at 5.94 eV at a charge of −1. Counted from the valence-band top, the runs put the level (0/−1) at 4.31 eV.", "O₂ is taken as no richer than at 1000 K and 1 bar, and all else is at 0 K. With the Fermi level less than 2.37 eV above the valence-band top its energy is below zero, so it would form until it had pushed the Fermi level back.", "Each charge's spin was chosen at a k-point that splits degenerate levels, and in PBEsol unless another came close there or a triplet was run as above, so a higher one may be the true one. Only the nearest neighbours are listed, so longer bonds may be left out. In such a compound of V, HSE06's gap may be too wide as well as too narrow, and the levels' depths err with it. The edges' error also passes into the formation energies of charged states, and of those with a shallow or localised carrier.", "The remaining notes are on the crystal's structure and ground state.", "The crystal lies 19 meV per atom above another structure of this formula, one from the Materials Project in space group Cmce."], "on_the_method": {"known_error": "Twenty donors' levels were 0.15 eV from measured ones on average, but the seven deeper than 0.1 eV were 0.4 off and the worst 1.4; formation energies were 0.5 eV off for Schottky and Frenkel pairs, nearly all in halides, and a like calculation of neutral oxygen vacancies was 0.8 eV off."}}, "run_times": {"this_property": ["Our DFT code, r²SCAN single point (13 atoms, 4×4×4 k-mesh): 5 s on 4 vCPUs (AMD EPYC).", "Our DFT code, HSE06 single point with band energies (13 atoms, 50 k-points, bands at 4 k-points): 32 s on 16 vCPUs (AMD EPYC).", "Our DFT code, r²SCAN single point with band energies (13 atoms, 5×5×5 k-mesh, bands at 4 k-points): 6 s on 4 vCPUs (AMD EPYC).", "Our DFT code, r²SCAN DFPT Γ-point phonons, permittivity and Born charges with their ground state (13 atoms, 4×4×4 k-mesh, further k-points of its own for the field's response): 18 s on 16 vCPUs (AMD EPYC).", "pydefect, finite-size charge corrections, 14 runs: 2 to 4 s each on 4 vCPUs, summing to 37 s.", "Our DFT code, r²SCAN relaxation of a supercell's atoms, to compare its spins, 2 runs (78 atoms, 1 k-point): 49 s (2 steps) and 24 min (spin-polarised, 11 steps) on 4 vCPUs (Intel Xeon).", "Its runs, timed or not, include those on the perfect crystal, and any on an element, but not those behind its hull of competing phases."]}}